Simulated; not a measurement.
{"material": "LaRh3Si2", "structure_type": "space group P6/mmm", "space_group": "P6/mmm (191)", "method": "Plane-wave PAW DFT, on a perfect, fully ordered crystal. r²SCAN, PBEsol and RPBE each relaxed it at 0 K within its space group, and searched its primitive cell for a lower electronic or magnetic state. Each keeps its own lattice. The main method is r²SCAN, whose lattice and moments any further method takes, with no such search. Spin–orbit coupling is left out unless it's named. The linearised Boltzmann equation was solved with harmonic phonons and their couplings from density-functional perturbation theory. It leaves out thermal expansion, anharmonicity, defects, and scattering by other electrons or by spins. A mean resistivity is that of the mean conductivity. A mean free path is the Fermi surface's ρλ over the resistivity, unless it's weighted by the current.", "lab_check": "This method missed its lab check. At room temperature the main method differed from the measured phonon-limited resistivities of 10 compounds by a factor of 1.6 on average (7 too low). Studies of one compound can differ by 70%. It differed from 16 less certain values, most of which include defects' resistance, by a factor of 1.9 on average (15 too low).", "conventional_cell_by_method": {"r²SCAN": {"a_A": 5.6231, "c_A": 3.6374}, "PBEsol": {"a_A": 5.5689, "c_A": 3.639}, "RPBE": {"a_A": 5.6772, "c_A": 3.6887}}, "primitive_cell_in_r²SCAN": {"vectors_A": [[5.6231, 0.0, 0.0], [-2.8116, 4.8698, 0.0], [0.0, 0.0, 3.6374]], "fractional_sites": [["La", 0.0, 0.0, 0.0], ["Rh", 0.5, 0.0, 0.5], ["Rh", 0.0, 0.5, 0.5], ["Rh", 0.5, 0.5, 0.5], ["Si", 0.3333, 0.6667, 0.0], ["Si", 0.6667, 0.3333, 0.0]]}, "doubts": ["Some of these results are doubtful; see the notes after them."], "no_result_at_295_K": {"r²SCAN": "Its harmonic phonons have imaginary modes, of up to 15i meV, beside which the resistivity has no converged value. With any such modes left out, the bulk's mean came to 24.8 µΩ cm at 295 K, which may be far off.", "PBEsol": "Its harmonic phonons have imaginary modes, of up to 15i meV, beside which the resistivity has no converged value. With any such modes left out, the bulk's mean came to 23.3 µΩ cm at 295 K, which may be far off.", "RPBE": "Its harmonic phonons have imaginary modes, of up to 14i meV, beside which the resistivity has no converged value. With any such modes left out, the bulk's mean came to 27.2 µΩ cm at 295 K, which may be far off.", "r²SCAN with spin–orbit coupling": "Its harmonic phonons have imaginary modes, of up to 15i meV, beside which the resistivity has no converged value. With any such modes left out, the bulk's mean came to 25.2 µΩ cm at 295 K, which may be far off."}, "no_result_at_373_K": {"r²SCAN": "Its harmonic phonons have imaginary modes, of up to 15i meV, beside which the resistivity has no converged value. With any such modes left out, the bulk's mean came to 31.7 µΩ cm at 373 K, which may be far off.", "PBEsol": "Its harmonic phonons have imaginary modes, of up to 15i meV, beside which the resistivity has no converged value. With any such modes left out, the bulk's mean came to 29.5 µΩ cm at 373 K, which may be far off.", "RPBE": "Its harmonic phonons have imaginary modes, of up to 14i meV, beside which the resistivity has no converged value. With any such modes left out, the bulk's mean came to 34.2 µΩ cm at 373 K, which may be far off.", "r²SCAN with spin–orbit coupling": "Its harmonic phonons have imaginary modes, of up to 15i meV, beside which the resistivity has no converged value. With any such modes left out, the bulk's mean came to 31.9 µΩ cm at 373 K, which may be far off."}, "no_result_at_673_K": {"r²SCAN": "Its harmonic phonons have imaginary modes, of up to 16i meV, beside which the resistivity has no converged value. With any such modes left out, the bulk's mean came to 57.2 µΩ cm at 673 K, which may be far off.", "PBEsol": "Its harmonic phonons have imaginary modes, of up to 15i meV, beside which the resistivity has no converged value. With any such modes left out, the bulk's mean came to 52.8 µΩ cm at 673 K, which may be far off.", "RPBE": "Its harmonic phonons have imaginary modes, of up to 14i meV, beside which the resistivity has no converged value. With any such modes left out, the bulk's mean came to 60.5 µΩ cm at 673 K, which may be far off.", "r²SCAN with spin–orbit coupling": "Its harmonic phonons have imaginary modes, of up to 16i meV, beside which the resistivity has no converged value. With any such modes left out, the bulk's mean came to 58.1 µΩ cm at 673 K, which may be far off."}, "notes_on_the_results": {"doubts": ["Its lattice has imaginary harmonic phonons at 295 K in r²SCAN, PBEsol, RPBE and r²SCAN with spin–orbit coupling, of up to 15i meV. Whether the real crystal keeps this structure wasn't calculated."]}, "run_times": ["r²SCAN relaxation of the crystal, with a search for lower electronic states, in the DFT code (6 atoms): 98 s on 32 vCPUs (Intel Xeon).", "PBEsol relaxation of the crystal, with a search for lower electronic states, in the DFT code (6 atoms): 54 s on 32 vCPUs (Intel Xeon).", "RPBE relaxation of the crystal, with a search for lower electronic states, in the DFT code (6 atoms): 52 s on 32 vCPUs (AMD EPYC 9755).", "r²SCAN phonons and phonon-limited resistivity, in the DFT code, 3 runs (6 atoms): 4,105 to 8,209 s each on 32 vCPUs (AMD EPYC, AMD EPYC 9755).", "PBEsol phonons and phonon-limited resistivity, in the DFT code, 2 runs (6 atoms): 2,113 to 3,308 s each on 32 vCPUs (AMD EPYC, Intel Xeon).", "RPBE phonons and phonon-limited resistivity, in the DFT code (6 atoms): 149 s on one H100.", "r²SCAN with spin–orbit coupling phonons and phonon-limited resistivity, in the DFT code, in which at least one calculation stopped for want of memory, 2 runs: 5,819 to 16,016 s each on 32 vCPUs (AMD EPYC, Intel Xeon).", "r²SCAN with spin–orbit coupling phonons and phonon-limited resistivity, in the DFT code, 2 runs (6 atoms): 439 to 584 s each on one H100.", "RPBE phonons and phonon-limited resistivity, in the DFT code (6 atoms): 4,497 s on 32 vCPUs (AMD EPYC 9755)."]}